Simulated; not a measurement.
{"formula": "SrCuInTe3", "space_group": "P2_1/m", "property": "effective masses", "method": {"name": "r²SCAN+rVV10 without spin–orbit coupling or phonons, as the bare bands' conductivity masses, averaged over each edge's carriers at 300 K", "program": "The DFT code and BoltzTraP2 26.3.1"}, "notes": ["A carrier's mass is the harmonic mean over directions.", "The distance to the next band is the least at one k-point, among the states within 0.1 eV of the edge.", "Spin–orbit coupling on its heavy atoms can change the masses markedly.", "Coordinates of k are in the reciprocal axes of the conventional cell.", "The remaining notes are on the crystal's structure and ground state.", "r²SCAN+rVV10 puts Cu's and Ag's filled d levels too high, so such a compound's gap is typically 0.6 to 1.1 eV too narrow, and can close."], "caution": "Some of these results are doubtful; see the notes after them.", "structure": {"cell": {"a": 9.073, "b": 4.325, "c": 9.345, "beta": 103.49}, "sites": [["Sr", "2e", 0.1765, 0.25, 0.246], ["Cu", "2e", 0.061, 0.25, 0.5655], ["In", "2e", 0.6655, 0.25, 0.1501], ["Te", "2e", 0.1081, 0.25, 0.8617], ["Te", "2e", 0.566, 0.25, 0.8345], ["Te", "2e", 0.7698, 0.25, 0.4692]], "relaxed_in": "r²SCAN+rVV10", "starting_structure": "a calculated one from the Open Quantum Materials Database"}, "values": {"electron_mass_mₑ": 0.44, "electron_masses_by_direction_mₑ": {"along b": 0.24, "at 14° from a": 0.52, "at 14° from the normal to the ab plane": 1.5}, "electron_density_of_states_mass_mₑ": 0.47, "effective_density_of_conduction_states_at_300_K_per_cm3": 8.1e+18, "conduction_bottom_at": "zone-boundary point k = (0, 0, 0.5)", "distance_to_the_next_conduction_band_eV": 0.61, "hole_mass_mₑ": 0.61, "hole_masses_by_direction_mₑ": {"along b": 0.21, "at 20° from the normal to the bc plane": 8.5, "at 20° from c": 34}, "hole_density_of_states_mass_mₑ": 2.7, "effective_density_of_valence_states_at_300_K_per_cm3": 1.1e+20, "valence_top_at": "Γ", "distance_to_the_next_valence_band_eV": 0.43}, "ground_state": {"method": "r²SCAN+rVV10", "program": "dft", "energy_above_hull_meV_per_atom": 84, "magnetic_order": "none"}, "notes_on_the_results": {"notes": ["The gap of these bands, 0.19 eV, is well under HSE06's with spin–orbit coupling, 0.59, so a light band's mass is probably too light."], "on_the_method": {"known_error": "These bands' gap is far from HSE06's, which our tests don't cover, and a light band's mass can then be off by a factor of two or more."}}, "run_times": {"this_property": ["r²SCAN+rVV10 single point with band energies, 6 runs (12 atoms, 72 k-points): from 12 s (bands at 48 k-points) to 28 s (bands at 320 k-points) on 16 vCPUs (AMD EPYC), summing to 2.2 min.", "r²SCAN+rVV10 single point with band energies (12 atoms, 72 k-points, bands at 1 k-point): 14 s on 4 vCPUs (AMD EPYC).", "BoltzTraP2, band interpolation and Boltzmann transport (12 atoms, 3 bands, 764 irreducible k-points): 21 s on 4 vCPUs (Intel Xeon).", "Together these used 37 vCPU-minutes."]}}